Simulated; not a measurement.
{"formula": "Ba2In2As2P", "space_group": "C2/m", "property": "orbital make-up of the electronic states", "method": {"name": "r²SCAN+rVV10, with Löwdin's projections of the states", "program": "our DFT code", "known_error": "In our tests on 61 crystals, our DFT code and VASP agreed within 0.05 eV on a centre and 1 point on a share nine times in ten, but another choice of orbitals often changes a share by 10 to 60% of itself, and typically moves a centre by 0.1 eV, or by 0.3 for an early metal's d and 0.7 for a metal's p."}, "notes": ["Our DFT code projects the states on free atoms' orbitals, made orthogonal by Löwdin's method, and our own script averages over energy, so counts and shares are approximate.", "A shell's centre is the mean energy of the middle 80% of its filled states, over all its element's atoms, and its marks are the means around their 10% and 90% points. Its count includes its share of the bonds, so a formally empty shell has one too.", "Energies are from the Fermi level, and states are counted down to −17 eV. A shell may have gaps between its marks, so its centre is a mean and needn't be a level. Weight in a distant band can pull a mark far out, and the centre too.", "Densities of states are of both spins, and are converged to about 5%, except beside narrow peaks and in dips. Those at the Fermi level are averaged over about 0.1 eV, so beside a steep edge they take in its tail.", "The rest of the states lies in shells that aren't named, such as most elements' outer s, or in no orbital, as between the atoms. Most metals' empty p shells aren't projected on, so their neighbours' counts and shares take in part of that weight.", "The empty d shell of Ba is projected on for the shares, and not for the counts.", "The d shell of Ba is wide enough to take in part of the neighbours' states, so its weight at the Fermi level can be too high.", "These states are calculated without spin–orbit coupling, which would split Ba 5p and In 5p."], "structure": {"cell": {"a": 15.055, "b": 4.392, "c": 6.699, "beta": 104.55}, "sites": [["Ba", "4i", 0.3492, 0, 0.8021], ["In", "4i", 0.0744, 0, 0.6931], ["As", "4i", 0.324, 0, 0.2901], ["P", "2a", 0, 0, 0]], "relaxed_in": "r²SCAN+rVV10", "starting_structure": "a calculated one from the Alexandria database"}, "values": {"filled_shells": {"Ba 5p": {"electrons_per_atom": 6.0, "centre_eV": -12.94, "lower_mark_eV": -13.2, "upper_mark_eV": -12.0}, "In 5s": {"electrons_per_atom": 1.1, "centre_eV": -5.84, "lower_mark_eV": -10.2, "upper_mark_eV": -2.8}, "In 5p": {"electrons_per_atom": 1.9, "centre_eV": null, "lower_mark_eV": null, "upper_mark_eV": -1.1}, "As 4s": {"electrons_per_atom": 1.7, "centre_eV": -9.95, "lower_mark_eV": -11.4, "upper_mark_eV": -6.8}, "As 4p": {"electrons_per_atom": 4.2, "centre_eV": -1.7, "lower_mark_eV": -4.4, "upper_mark_eV": -0.5}, "P 3p": {"electrons_per_atom": 4.4, "centre_eV": -1.58, "lower_mark_eV": -4.8, "upper_mark_eV": -0.4}}, "states_at_the_fermi_level_per_eV_per_atom": 0.34, "mean_states_per_eV_per_atom_in_ranges_from_the_fermi_level": {"−1.5 to 0 eV": 0.74, "−0.3 to 0 eV": 0.38, "0 to 0.3 eV": 0.29, "0 to 1.5 eV": 0.11}, "shares_at_the_fermi_level_percent": {"As 4p": 43, "P 3p": 17, "In 5p": 17, "Ba 5d": 11, "In 5s": 6, "the rest": 6}, "states_at_the_fermi_level_per_eV_per_atom_of_its_element": {"Ba 5d": 0.13, "In 5s": 0.071, "In 5p": 0.2, "As 4s": 0.004, "As 4p": 0.51, "P 3p": 0.41}}, "ground_state": {"method": "r²SCAN+rVV10", "program": "our DFT code", "energy_above_hull_meV_per_atom": 70, "magnetic_order": "none"}, "notes_on_the_results": {"notes": ["Part of In 5p lies far down, among the s bands, which pull its lower mark down to −10.5 eV, and can pull its centre too, which comes out at −3.74 eV, so neither is given as a value.", "Within 1.5 eV of the Fermi level the density of states, per eV and atom and averaged over about 0.1 eV, is highest (0.98) at −1.15 eV. It stays above half of that from −2.83 to −0.28 eV, which reaches beyond those 1.5 eV. Within 1.5 eV of the Fermi level it is lowest (0.006) at +1.10 eV."]}, "run_times": {"this_property": ["Our DFT code, r²SCAN+rVV10 single point with density of states, 2 runs (7 atoms, 486 k-points, 2,560-point k-mesh for the density of states): 48 to 49 s each on 16 vCPUs (AMD EPYC).", "Of these, the runs added for the analysis of the shells (methods run: r²SCAN+rVV10) used 13 vCPU-minutes.", "Of these, the runs added for the analysis of the Fermi level (methods run: r²SCAN+rVV10) used 13 vCPU-minutes.", "A calculation may also rest on runs that weren't added for it."]}}